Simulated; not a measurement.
{"series": "Capture at the (0/-1) level of v_O in crystalline InGaZnO₄, with Ga and Zn ordered in rows, alone and with a neighbouring defect", "what_changes": "the neighbour", "about": "These values are gathered from the members' own records, and the series may have further members that aren't given here. A pair of members is compared in the methods that have both. The methods disagree on it if two put it in opposite orders, each by more than any stated margin, and it's otherwise too close to tell if one is within that margin. Signs are counted likewise. A percentage is null where the mean size is within the margin. Agreement between methods doesn't show that they're right.", "quantities": [{"quantity": "the level above the valence band, in eV", "methods_and_checks": ["DFT, in supercells of 120 to 224 sites, with the screened hybrid HSE06, r²SCAN with 1/ε∞ of exact exchange (DD-r²SCAN), the middle-range hybrid HISS and plain r²SCAN. Each has its own band edges and its own curves, along the line between the two charges' minima. A small v is a vacancy. HSE06's levels passed their lab check, missing 55 measured ones, mostly in Si, Ge and GaN, by 0.13 eV on average (10% of the gap), while HISS's and r²SCAN's failed it. HSE06's differences within a host missed by 0.14 eV, nearly their own mean size, its only three in oxides were about 0.4 eV too shallow, and no gate oxide or silicon nitride was checked."], "members": [{"member": "v_Ga–v_O", "note": "It lies on site 1 of O's 4 kinds (2 Ga and 2 Zn at a mean 1.99 Å in the crystal). Its own record has further notes.", "HSE06": 1.13, "DD-r²SCAN": 1.78, "HISS": 1.67, "r²SCAN": 0.53}, {"member": "v_In–v_O", "note": "It lies on site 2 of In's 2 kinds (6 O at a mean 2.19 Å in the crystal) and site 4 of O's 4 kinds (3 In and 1 Zn at a mean 2.12 Å in the crystal).", "HSE06": 1.11, "DD-r²SCAN": 1.79, "HISS": 1.7, "r²SCAN": 0.31}, {"member": "Li_Zn–v_O", "note": "It lies on site 4 of O's 4 kinds (3 In and 1 Zn at a mean 2.12 Å in the crystal). 0 is never the stable charge. It's outside the gap in r²SCAN.", "HSE06": 2.86, "DD-r²SCAN": 3.51, "HISS": 3.53, "r²SCAN": 1.88}, {"member": "N_O–v_O", "note": "It lies on site 1 of O's 4 kinds (2 Ga and 2 Zn at a mean 1.99 Å in the crystal) and site 3 of O's 4 kinds (2 Ga and 2 Zn at a mean 2.03 Å in the crystal). 0 is never the stable charge. It's outside the gap in r²SCAN.", "HSE06": 2.79, "DD-r²SCAN": 3.49, "HISS": 3.5, "r²SCAN": 1.84}, {"member": "Zn_Ga–v_O", "note": "It lies on site 1 of O's 4 kinds (2 Ga and 2 Zn at a mean 1.99 Å in the crystal). 0 is never the stable charge. It's outside the gap in r²SCAN.", "HSE06": 2.86, "DD-r²SCAN": 3.56, "HISS": 3.59, "r²SCAN": 1.88}], "agreement": {"margin": 0.03, "all methods": {"on_each_member's_sign": {"agree": 5, "disagree": 0}, "on_each_pair's_order": {"agree": 7, "disagree": 0, "too_close_to_tell": 3}}, "DD-r²SCAN against HSE06": {"on_each_member's_sign": {"agree": 5, "disagree": 0}, "on_each_pair's_order": {"agree": 7, "disagree": 0, "too_close_to_tell": 3}, "mean_difference": 0.676, "mean_absolute_difference_as_percent_of_the_mean_size": 31.4, "mean_absolute_difference_in_changes_between_members_as_percent_of_their_mean_size": 2.9}, "HISS against HSE06": {"on_each_member's_sign": {"agree": 5, "disagree": 0}, "on_each_pair's_order": {"agree": 7, "disagree": 0, "too_close_to_tell": 3}, "mean_difference": 0.648, "mean_absolute_difference_as_percent_of_the_mean_size": 30.1, "mean_absolute_difference_in_changes_between_members_as_percent_of_their_mean_size": 9.6}, "r²SCAN against HSE06": {"on_each_member's_sign": {"agree": 5, "disagree": 0}, "on_each_pair's_order": {"agree": 8, "disagree": 0, "too_close_to_tell": 2}, "mean_difference": -0.862, "mean_absolute_difference_as_percent_of_the_mean_size": 40.1, "mean_absolute_difference_in_changes_between_members_as_percent_of_their_mean_size": 18.0}}}, {"quantity": "the mean of the two charges' relaxation energies, in eV", "methods_and_checks": ["DFT, in supercells of 120 to 224 sites, with the screened hybrid HSE06, r²SCAN with 1/ε∞ of exact exchange (DD-r²SCAN), the middle-range hybrid HISS and plain r²SCAN. Each has its own band edges and its own curves, along the line between the two charges' minima. A small v is a vacancy. These missed their lab check: 20 in HSE06, mostly in GaN, were too large by 0.17 eV on average (53% of their mean), as an offset and not a factor, though changes within a host were good to 28%."], "members": [{"member": "v_Ga–v_O", "note": "It lies on site 1 of O's 4 kinds (2 Ga and 2 Zn at a mean 1.99 Å in the crystal). Its own record has further notes.", "HSE06": 0.99, "DD-r²SCAN": 1.2, "HISS": 1.31, "r²SCAN": 0.44}, {"member": "v_In–v_O", "note": "It lies on site 2 of In's 2 kinds (6 O at a mean 2.19 Å in the crystal) and site 4 of O's 4 kinds (3 In and 1 Zn at a mean 2.12 Å in the crystal). HSE06's and r²SCAN's rest on an extended curve.", "HSE06": 1.13, "DD-r²SCAN": 1.23, "HISS": 1.32, "r²SCAN": 0.54}, {"member": "Li_Zn–v_O", "note": "It lies on site 4 of O's 4 kinds (3 In and 1 Zn at a mean 2.12 Å in the crystal). 0 is never the stable charge.", "HSE06": 0.87, "DD-r²SCAN": 0.95, "HISS": 1.04, "r²SCAN": 0.75}, {"member": "N_O–v_O", "note": "It lies on site 1 of O's 4 kinds (2 Ga and 2 Zn at a mean 1.99 Å in the crystal) and site 3 of O's 4 kinds (2 Ga and 2 Zn at a mean 2.03 Å in the crystal). 0 is never the stable charge. r²SCAN's rests on an extended curve.", "HSE06": 1.0, "DD-r²SCAN": 1.1, "HISS": 1.21, "r²SCAN": 0.86}, {"member": "Zn_Ga–v_O", "note": "It lies on site 1 of O's 4 kinds (2 Ga and 2 Zn at a mean 1.99 Å in the crystal). 0 is never the stable charge. HSE06's and r²SCAN's rest on an extended curve.", "HSE06": 1.07, "DD-r²SCAN": 1.13, "HISS": 1.23, "r²SCAN": 0.94}], "agreement": {"margin": 0.03, "all methods": {"on_each_member's_sign": {"agree": 5, "disagree": 0}, "on_each_pair's_order": {"agree": 2, "disagree": 6, "too_close_to_tell": 2}}, "DD-r²SCAN against HSE06": {"on_each_member's_sign": {"agree": 5, "disagree": 0}, "on_each_pair's_order": {"agree": 6, "disagree": 1, "too_close_to_tell": 3}, "mean_difference": 0.11, "mean_absolute_difference_as_percent_of_the_mean_size": 10.9, "mean_absolute_difference_in_changes_between_members_as_percent_of_their_mean_size": 53.3}, "HISS against HSE06": {"on_each_member's_sign": {"agree": 5, "disagree": 0}, "on_each_pair's_order": {"agree": 6, "disagree": 1, "too_close_to_tell": 3}, "mean_difference": 0.21, "mean_absolute_difference_as_percent_of_the_mean_size": 20.8, "mean_absolute_difference_in_changes_between_members_as_percent_of_their_mean_size": 60.0}, "r²SCAN against HSE06": {"on_each_member's_sign": {"agree": 5, "disagree": 0}, "on_each_pair's_order": {"agree": 5, "disagree": 4, "too_close_to_tell": 1}, "mean_difference": -0.306, "mean_absolute_difference_as_percent_of_the_mean_size": 30.2, "mean_absolute_difference_in_changes_between_members_as_percent_of_their_mean_size": 226.7}}}, {"quantity": "the classical barrier to capturing an electron, in eV, where the level is in the gap and the curves give one under 2.5", "methods_and_checks": ["DFT, in supercells of 120 to 224 sites, with the screened hybrid HSE06, r²SCAN with 1/ε∞ of exact exchange (DD-r²SCAN), the middle-range hybrid HISS and plain r²SCAN. Each has its own band edges and its own curves, along the line between the two charges' minima. A small v is a vacancy. These missed their lab check: half of 16 in HSE06 were 0.12 to 2.3 eV where the measured activation energy is under 0.09, so a high one doesn't show that the real capture is slow."], "members": [{"member": "v_Ga–v_O", "note": "It lies on site 1 of O's 4 kinds (2 Ga and 2 Zn at a mean 1.99 Å in the crystal). Its own record has further notes.", "HSE06": 0.09}, {"member": "v_In–v_O", "note": "It lies on site 2 of In's 2 kinds (6 O at a mean 2.19 Å in the crystal) and site 4 of O's 4 kinds (3 In and 1 Zn at a mean 2.12 Å in the crystal).", "HSE06": 0.09}, {"member": "Li_Zn–v_O", "note": "It lies on site 4 of O's 4 kinds (3 In and 1 Zn at a mean 2.12 Å in the crystal). 0 is never the stable charge.", "DD-r²SCAN": 0.03, "HISS": 0.06}, {"member": "N_O–v_O", "note": "It lies on site 1 of O's 4 kinds (2 Ga and 2 Zn at a mean 1.99 Å in the crystal) and site 3 of O's 4 kinds (2 Ga and 2 Zn at a mean 2.03 Å in the crystal). 0 is never the stable charge.", "DD-r²SCAN": 0.06, "HISS": 0.09}, {"member": "Zn_Ga–v_O", "note": "It lies on site 1 of O's 4 kinds (2 Ga and 2 Zn at a mean 1.99 Å in the crystal). 0 is never the stable charge.", "DD-r²SCAN": 0.08}]}, {"quantity": "the classical barrier to capturing a hole, in eV, where the level is in the gap and the curves give one under 2.5", "methods_and_checks": ["DFT, in supercells of 120 to 224 sites, with the screened hybrid HSE06, r²SCAN with 1/ε∞ of exact exchange (DD-r²SCAN), the middle-range hybrid HISS and plain r²SCAN. Each has its own band edges and its own curves, along the line between the two charges' minima. A small v is a vacancy. These missed their lab check: half of 16 in HSE06 were 0.12 to 2.3 eV where the measured activation energy is under 0.09, so a high one doesn't show that the real capture is slow."], "members": [{"member": "v_Ga–v_O", "note": "It lies on site 1 of O's 4 kinds (2 Ga and 2 Zn at a mean 1.99 Å in the crystal). Its own record has further notes. HSE06's, DD-r²SCAN's, HISS's and r²SCAN's rest on an extended curve.", "HSE06": 0.03, "HISS": 0.08, "r²SCAN": 0.01}, {"member": "v_In–v_O", "note": "It lies on site 2 of In's 2 kinds (6 O at a mean 2.19 Å in the crystal) and site 4 of O's 4 kinds (3 In and 1 Zn at a mean 2.12 Å in the crystal). HSE06's, DD-r²SCAN's, HISS's and r²SCAN's rest on an extended curve.", "HSE06": 0.0, "HISS": 0.04, "r²SCAN": 0.02}, {"member": "Li_Zn–v_O", "note": "It lies on site 4 of O's 4 kinds (3 In and 1 Zn at a mean 2.12 Å in the crystal). 0 is never the stable charge."}, {"member": "N_O–v_O", "note": "It lies on site 1 of O's 4 kinds (2 Ga and 2 Zn at a mean 1.99 Å in the crystal) and site 3 of O's 4 kinds (2 Ga and 2 Zn at a mean 2.03 Å in the crystal). 0 is never the stable charge. HSE06's, DD-r²SCAN's and HISS's rest on an extended curve."}, {"member": "Zn_Ga–v_O", "note": "It lies on site 1 of O's 4 kinds (2 Ga and 2 Zn at a mean 1.99 Å in the crystal). 0 is never the stable charge."}]}]}